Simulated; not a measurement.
{"material": "amorphous In₇₅Sn₁₅Ga₁₀ oxide", "nominal_atomic_percent": {"Ga": 3.88, "In": 29.13, "O": 61.17, "Sn": 5.83}, "how_its_cells_were_made": "The learned potential PET-MAD-S 1.6 cooled 6 melts of about 103 atoms (starting temperature 3100 to 3400 K) at 69 to 220 K/ps, with its pressure corrected to DFT's, to 45% of their starting temperature, and then to 300 K in a few ps. VASP, in r²SCAN+rVV10 without spin, then relaxed each glass's atoms and volume at 0 K. Springs kept the hot anions from pairing. So fast a quench leaves more disorder than a real glass has, and the composition may really crystallise or unmix.", "cell": "Number 2 of 6. One cell's values scatter about the glass's.", "atoms_in_the_cell": {"Ga": 4, "In": 30, "O": 63, "Sn": 6}, "structure": {"method": "A learned potential's quench, last relaxed in r²SCAN+rVV10 by our DFT code.", "cubic_cell_side_angstrom": 10.971, "positions_angstrom": {"Ga": [[3.59, 8.55, 10.11], [7.23, 7.36, 10.12], [6.85, 0.57, 3.53], [0.66, 9.53, 10.85]], "In": [[0.43, 10.17, 2.87], [5.44, 6.68, 4.41], [3.73, 4.99, 6.42], [0.72, 2.95, 1.56], [10.04, 7.27, 8.93], [1.05, 2.2, 9.39], [8.8, 8.41, 3.84], [9.07, 4.33, 10.19], [10.92, 4.47, 7.35], [0.57, 7.95, 5.95], [6.03, 10.58, 9.69], [4.19, 1.34, 7.04], [6.66, 10.15, 6.39], [6.97, 3.49, 5.19], [9.28, 10.09, 8.73], [1.07, 2.42, 5.08], [2.64, 7.97, 2.14], [4.08, 8.3, 6.9], [3.18, 0.6, 0.64], [2.13, 5.29, 3.96], [8.87, 0.03, 0.75], [7.57, 6.64, 7.0], [8.25, 1.92, 8.22], [3.75, 10.66, 4.17], [5.79, 8.62, 1.75], [8.83, 2.79, 2.57], [9.82, 5.32, 4.41], [6.12, 2.67, 0.53], [7.74, 5.86, 1.89], [4.44, 5.46, 0.86]], "O": [[8.82, 6.46, 10.79], [2.56, 1.0, 8.28], [2.05, 3.25, 3.22], [4.88, 4.12, 10.29], [7.3, 1.24, 1.83], [7.34, 3.43, 7.18], [9.03, 7.01, 5.51], [6.53, 6.11, 8.78], [4.17, 4.59, 4.34], [7.87, 4.58, 3.69], [9.21, 5.49, 8.19], [4.44, 7.01, 2.5], [10.7, 9.0, 7.68], [3.14, 1.63, 5.18], [10.48, 9.44, 4.78], [6.16, 8.12, 6.22], [3.27, 6.79, 10.63], [5.01, 1.01, 10.76], [2.19, 9.18, 6.6], [8.1, 8.23, 8.56], [5.62, 10.13, 3.21], [0.6, 6.57, 4.46], [8.62, 0.2, 7.0], [3.57, 6.95, 5.3], [4.57, 3.38, 7.43], [0.63, 6.91, 10.23], [10.07, 2.93, 8.8], [10.19, 3.6, 5.66], [6.1, 0.67, 7.83], [4.94, 3.7, 1.95], [7.0, 7.48, 3.18], [1.81, 4.27, 5.9], [6.87, 9.1, 10.97], [0.33, 0.81, 6.44], [7.87, 3.98, 1.04], [8.32, 1.77, 4.41], [10.97, 1.08, 3.78], [7.29, 3.1, 9.7], [6.14, 5.39, 5.92], [5.74, 1.95, 4.37], [2.26, 9.38, 3.6], [10.88, 4.54, 0.29], [3.68, 1.03, 2.57], [1.6, 4.16, 8.73], [0.13, 0.27, 9.28], [3.87, 9.31, 0.82], [9.96, 1.81, 1.04], [10.51, 4.01, 2.92], [3.65, 6.4, 7.98], [8.03, 0.43, 9.81], [1.99, 9.28, 9.56], [1.26, 10.83, 1.04], [4.57, 10.37, 6.05], [9.32, 9.92, 2.42], [2.12, 2.37, 0.16], [9.85, 9.27, 10.58], [9.57, 6.68, 2.55], [0.7, 8.32, 1.45], [6.22, 6.64, 0.61], [0.75, 6.51, 7.59], [7.84, 10.26, 4.67], [1.91, 5.92, 1.95], [4.78, 9.05, 8.84]], "Sn": [[5.97, 4.2, 8.61], [1.29, 10.47, 7.81], [9.67, 0.36, 5.22], [0.04, 6.36, 1.15], [4.02, 2.75, 3.5], [2.07, 6.03, 9.13]]}}, "density": {"method": "The volume that VASP's r²SCAN+rVV10 gave after the learned potential's quench.", "known_error": "It was 4% from the measured density (root mean square) in 45 oxide glasses and dense films.", "g_per_cm3": 6.85}, "thermal_conductivity": {"method": "Calculated by the harmonic theory of Allen and Feldman, in r²SCAN+rVV10 without spin, by our plane-wave PAW DFT code. That relaxed the cell's atoms again at its volume, to 0.003 eV/Å, and found its force constants by perturbation theory, at 500 eV and Γ. They were interpolated to 4×4×4 wavevectors, with the long-ranged forces of the Born charges. A mode's diffusivity sums its couplings to the others by the heat flux, and we gave that sum's delta function a Gaussian's standard deviation of 1 meV, which is four spacings of the lower half of the modes. The modes have Bose–Einstein statistics, and the structure is frozen at every temperature. Anharmonicity, the long free paths of sound waves, any electrons' heat and a film's interfaces are left out.", "known_error": "It usually reads low, and it failed its check on films. For about 55 bulk oxide glasses at room temperature, it gave a median 0.8 of the measured value, and 0.65 to 1.1 for eight in ten. About a quarter of those were measured as diffusivities, which we multiplied by our own heat capacities. For 19 oxide and nitride films the median was 0.8 too, but that range was 0.5 to 1.6, and it predicted the changes between one laboratory's films no better than assuming none. In–Zn and In–Ga–Zn oxides read 0.45 to 0.75, and no oxide of Hf or Zr could be checked. Other temperatures are nearly unchecked, and the cold values can be much lower still, as Si₃N₄'s was at 100 K.", "cautions": ["Some of these results are doubtful; see the notes after them."], "at_300_k_w_per_m_k": 0.828, "along_x_y_and_z_at_300_k_w_per_m_k": [0.816, 0.829, 0.84], "by_temperature_w_per_m_k": {"100 K": 0.456, "150 K": 0.604, "200 K": 0.708, "250 K": 0.779, "300 K": 0.828, "400 K": 0.888, "500 K": 0.92, "600 K": 0.938}, "notes_on_the_results": {"cautions": ["In this cell, the Bragg reflections are near or over our limit for a glass, so there may be some crystalline order."]}}, "dielectric_response": {"method": "Perturbation theory in r²SCAN+rVV10 by our DFT code, on a shifted 2×2×2 mesh, with the ions' part from the harmonic modes at Γ. One soft mode can dominate that part in a cell.", "known_error": "These weren't themselves checked against measurements. In 356 oxide cells both constants were a median 2% above those of a method in VASP, whose static constant erred by about 25% against measured oxides. That one was 1.6 to 1.8 times too high for five of nine films with much La or Zr, and only 0.4 to 0.6 of the four highest measured constants, those of Nb₂O₅, SrTa₂O₆, LaLuO₃ and a bismuth borate.", "electronic_dielectric_constant": 4.48, "static_dielectric_constant": 17.9, "mean_born_charges_e": {"Ga": 2.98, "In": 3.29, "O": -2.14, "Sn": 4.04}}, "notes_on_the_results": {"remarks": ["4 of the 6 melts showed Bragg peaks at first, and ended amorphous only when cooled again, faster."]}, "run_times": ["r²SCAN+rVV10 relaxation, perturbation theory with a field and Allen–Feldman sums in our DFT code (103 atoms): 728 s on 16 vCPUs (AMD EPYC)."]}